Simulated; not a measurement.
{"formula": "SrZrO3", "space_group": "R-3c", "property": "refractive index and optical absorption", "method": {"name": "r²SCAN by independent particles, moved to HSE06's gap, without excitons, local fields, phonons or spin–orbit coupling", "program": "dft", "known_error": "In our tests on 54 crystals with direct gaps over 1.2 eV, it missed the refractive index measured below the gap by 3% on average, while Abbe numbers were about a quarter too high, and absorption near the edge was often only half the measured."}, "notes": ["The remaining notes are on the crystal's structure and ground state.", "The gap in r²SCAN is typically 20 to 30% too narrow, by our tests."], "values": {"refractive_index_at_long_wavelengths": 1.98, "electronic_permittivity": 3.92, "refractive_index_at_589_nm": 2.02, "refractive_index_at_589_nm_by_polarisation": {"across c": 2.03, "along c": 2.0}, "birefringence_at_long_wavelengths": 0.027, "birefringence_at_589_nm": 0.029, "abbe_number": 38, "onset_of_direct_absorption_at_1_per_μm_eV": 5.52, "onset_above_band_gap_eV": 0.27, "onset_of_direct_absorption_at_10_per_μm_eV": 5.82, "direct_absorption_at_589_nm_per_μm": 0, "efficiency_of_an_ideal_solar_cell_0.5_μm_thick_by_direct_absorption_percent": 0.0}, "structure": {"cell": {"a": 5.837, "c": 14.178}, "sites": [["Sr", "6a", 0, 0, 0.25], ["Zr", "6b", 0, 0, 0], ["O", "18e", 0.4324, 0, 0.25]], "relaxed_in": "r²SCAN", "starting_structure": "a calculated one from the Open Quantum Materials Database"}, "ground_state": {"method": "r²SCAN", "program": "dft", "energy_above_hull_meV_per_atom": 7, "magnetic_order": "none"}, "notes_on_the_results": {"notes": ["Every transition is moved up by 1.04 eV, which makes the least direct gap 5.37 eV, as in HSE06. The band gap in HSE06 is 5.25 eV, and without phonons nothing is absorbed between the two.", "The transition across r²SCAN's least direct gap, at Γ, is weak: its Kane energy 2|p|²/m is 0.37 eV, as a mean over polarisations (0.00 across c and 1.1 along c). The first transition at that point whose mean Kane energy is 1 eV or more lies 0.25 eV higher.", "The polarisations' onsets lie close together: their spread, from where one reaches 1 per μm to where all do, is 0.06 eV.", "Up to 12 eV, the mean ε₂, smoothed, has peaks of 6.0 at 8.0 eV, 5.7 at 10.0 eV and 5.0 at 11.4 eV.", "The onsets share the error of HSE06's gap. In our tests on crystals other than halides to which it gave 4 to 6 eV, HSE06 missed 14 measured band gaps by 0.4 eV on average, nearly always too narrow, and 28 edges of absorption by as much, either way.", "The remaining notes are on the crystal's structure and ground state.", "The crystal lies 7 meV per atom above another structure of this formula, a measured one (COD 1528398) in space group Pnma."]}, "run_times": {"this_property": ["HSE06 single point with band energies (10 atoms, 50 k-points, bands at 2 k-points): 10 s on 16 vCPUs (AMD EPYC).", "r²SCAN single point with independent-particle optics, 2 runs (10 atoms, 5×5×5 k-mesh): 11 s (1 k-point for the optics, 38 empty bands) and 2.7 min (51 empty bands) on 4 vCPUs (AMD EPYC).", "Together these used 14 vCPU-minutes."]}}